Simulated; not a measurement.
{"formula": "ZrSnTe4", "space_group": "Cmc2_1", "property": "large polarons", "method": {"name": "r²SCAN+rVV10, by Fröhlich's model and Feynman's solution of it, from the band masses, the Born charges and the vibrations at Γ, with the response to a field in r²SCAN", "program": "dft", "known_error": "In our tests on six simple semiconductors and halides, the electrons' coupling lay within 20% of the value that follows from measurements in five (listed by Devreese, arXiv:cond-mat/0004497) and was half of it in CuCl (whose measured phonon we took from memory), and holes, edges of d or f bands and compounds of Pb, Bi or Po weren't tested."}, "notes": ["Spin–orbit coupling is left out. Where an edge is made of the levels of Sn or Te, other than s levels, it can change that carrier's mass severalfold, and the other values change with the mass.", "Masses are in electron masses, at the polar phonons' energy from each band edge, and α is the Fröhlich coupling. The model leaves out short-range forces, which can trap a carrier whatever its α.", "Here k is in the reciprocal vectors of the cell that is given."], "caution": "Some of these results are doubtful; see the notes after them.", "structure": {"cell": {"a": 4.075, "b": 16.439, "c": 11.46}, "sites": [["Zr", "4a", 0, 0.1497, 0], ["Sn", "4a", 0, 0.2754, 0.1899], ["Te", "4a", 0, 0.1099, 0.7364], ["Te", "4a", 0, 0.2256, 0.4306], ["Te", "4a", 0, 0.4, 0.6811], ["Te", "4a", 0, 0.4821, 0.4737]], "relaxed_in": "r²SCAN+rVV10", "starting_structure": "a calculated one, made by putting other elements into a structure from the Materials Project or the Crystallography Open Database and relaxing it with the learned potential PET-OMat"}, "values": {"electron_frohlich_coupling": 0.318, "electron_polaron_binding_meV": 4.9, "electron_polaron_mass_m_e": 0.42, "hole_frohlich_coupling": 0.4, "hole_polaron_binding_meV": 6.2, "hole_polaron_mass_m_e": 0.44, "mean_longitudinal_polar_phonon_meV": 15}, "ground_state": {"method": "r²SCAN+rVV10", "program": "dft", "energy_above_hull_meV_per_atom": 5, "magnetic_order": "none"}, "notes_on_the_results": {"notes": ["ε∞ is 12.69 and ε₀ is 16.3, and 1/ε∞ − 1/ε₀, as a mean over directions, is 0.0165. The longitudinal polar modes that screen most lie between 7 and 23 meV. One mean stands for them only roughly.", "Electrons, at the zone-boundary point k = (0, 0, 0.5): the conductivity mass is 0.40, and α uses ⟨√m⟩² = 0.40, over 2 bands. Summed over the polar modes, α is 0.32, and with a mean phonon of 15 meV the length √(ħ/2mω) is 24.8 Å. The polaron is bound by 4.9 meV, and its mass is 0.42. With the band's anisotropy, the coupling adds to the polaron's mass, to first order, as α = 0.35 would in a round band. By direction and band, the masses run from about 0.26 to 1.0 or more, so one mass stands for them only roughly. Another valley at the zone-boundary point k = (0, 1, 0), 0.06 eV further from the gap, is left out.", "Holes, at the zone-boundary point k = (0, 1, 0): the conductivity mass is 0.40, and α uses ⟨√m⟩² = 0.58. Summed over the polar modes, α is 0.40, and with a mean phonon of 16 meV the length √(ħ/2mω) is 20.6 Å. The polaron is bound by 6.2 meV, and its mass is 0.44. With the band's anisotropy, the coupling adds to the polaron's mass, to first order, as α = 0.54 would in a round band. By direction and band, the masses run from about 0.17 to 2.0 or more, so one mass stands for them only roughly.", "Each band within 0.12 eV of an edge is calculated out to 0.4 Å⁻¹ from it, and interpolated smoothly between the calculated directions. The conductivity mass is from the carriers' mean squared speed in those bands, by Boltzmann's weights. Their kT is set to two fifths of the phonons' energy, so that a parabolic band's current would be carried at that energy.", "For the coupling and the range of masses, a band is taken as a parabola in each direction, which understates α and the polaron's mass where it flattens further out. Where it doesn't reach the phonons' energy, the parabola is fitted where it comes nearest to that, and is rough. In the coupling, a split-off band counts by its Boltzmann factor at 300 K, or is left out if it's over 0.04 eV away and flat in some direction. A polaron's mass is the conductivity mass times the factor that Feynman's whole solution gives for the ellipsoid that best fits its band.", "With so narrow a calculated gap, ε∞ and a light band's mass can be far off, and the polarons' values with them.", "The remaining notes are on the crystal's structure and ground state.", "In r²SCAN+rVV10, a gap as narrow as this crystal's is often half the real one, or less."]}, "run_times": {"this_property": ["r²SCAN+rVV10 finite-difference Γ-point phonons with their ground state (12 atoms, 120 k-points): 4.0 min on 16 vCPUs (Intel Xeon 6975P-C).", "r²SCAN DFPT permittivity and Born charges with their ground state (12 atoms, 120 k-points, further k-points of its own for the field's response): 8 s on one H100 GPU.", "r²SCAN+rVV10 single point with band energies, 2 runs (12 atoms, 81 k-points, bands at 56 k-points): 20 to 25 s each on 16 vCPUs.", "r²SCAN+rVV10 single point with band energies, 2 runs (12 atoms, 81 k-points, bands at 4 k-points): 30 to 32 s each on 4 vCPUs (Intel Xeon).", "Together these used 80 vCPU-minutes and 8 s of an H100."]}}